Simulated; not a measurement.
{"property": "XPS core-level shifts at a defect", "host": "zinc-blende GaSb", "formula": "GaSb", "space_group": "F-43m", "defect": "Zn on a site of Ga next to a vacancy of Sb", "symbol": "Zn_Ga–v_Sb(+2)", "charge": 2, "series": ["Core-level shifts of Zn in zinc-blende GaSb", "Core-level shifts of the host's atoms around a guest on a site of Ga next to a vacancy of Sb in zinc-blende GaSb"], "method": "Every value is calculated by DFT, and not measured, in the plane-wave PAW program VASP 6.6.1. The cell has 216 sites, on a lattice from r²SCAN in our DFT code, with one mean-value k-point, a cutoff of 410 eV, a finer grid for the density than usual and the PAW files Ga_GW, Sb_d_GW and Zn. The Ga that gets a hole has Ga_d_GW instead, whose d shell is in the valence, both with the hole and without, but not in the relaxation or the table of atoms. The start is the lowest state of this charge in an earlier search of many sites, shapes and spins, in r²SCAN and HSE06. Its relaxation is in the meta-GGA r²SCAN, as a closed shell. That state's bonds, charges and core levels are used to choose at most three atoms, within 5.5 Å of the defect. On that structure, r²SCAN, the screened hybrid HSE06 and the GGA PBEsol give each one's binding energy as the difference of two total energies (ΔSCF), without and with a whole core hole. Its electron leaves the cell, the valence electrons relax, and the atoms and the other core electrons are held. The hole has no spin, and there is no spin–orbit coupling. Such an energy holds a constant of the PAW file, so only its shift is given, from a reference in the same supercell. Our own code aligns each cell with the perfect one by its far atoms' core levels, and takes out the potential of a charged defect's images, as Kumagai and Oba's point charges (Phys. Rev. B 89, 195205) in the crystal's calculated static permittivity. Bader charges are from critic2, with the smooth valence density summed in the whole density's basins, so they can differ from all-electron ones. The warm-ups start from neutral atoms' density, which in a charged cell draws a harmless warning from VASP's mixer (BRMIX).", "definitions": "A positive shift is to a higher binding energy. It's that between two peaks of one sample, with one Fermi level, in the limit of few defects. A defect that moves the Fermi level also moves all the peaks together, which isn't counted. A charged defect's own potential is counted, with no screening by free carriers or by a nearby defect of the other sign. The initial-state part is from the Kohn–Sham core level in the ground state, and the screening part is the rest, which is negative where the electrons screen the hole better than at the reference. The final state is the one that an SCF with a closed shell reached, and there are no satellites, widths or intensities. Few atoms lie beside a dilute defect, so a shift doesn't show that its peak could be seen. A small v is a vacancy.", "lab_check": "This method missed its lab check, whose mark was a mean miss of 25%. On 36 shifts of a host's atom with one or two known bonds changed, r²SCAN's mean miss was 0.63 eV, or 56% of the measured shifts' mean size (59% in HSE06 and 52% in PBEsol). Of the 34 that were measured at 0.3 eV or more, it gave 33 the right sign and 1 almost no shift, but it gave the smaller shift of Si–H in silicon the wrong sign. All are lines of O, C, Si, Ge or As, so no metal's line was checked, and none was measured at a lone defect in a bulk crystal. They are of the same bond at a surface, at an interface or in a film, where its strain, screening and charge differ. Our shift was too large in 13 of the 14 where our defect was charged (mostly O–H), and too small in 15 of the 22 where it was neutral. On 6 shifts between two forms of a guest, mostly in heavily doped or implanted samples, r²SCAN's mean miss was 2.55 eV (89%), with every sign right. Most of that miss is from two shifts in SiO₂ between forms of opposite charge, which it made about 2.5 times too large.", "known_error": "In our tests in r²SCAN, a cell about twice as large moved 35 shifts at 16 charged defects by a mean 0.02 eV (1.5% of their mean size) and at most 0.08, and 12 shifts at 6 neutral ones by a mean 0.04 eV (6%) and at most 0.15, at a deep defect in silicon. A cutoff of 600 eV with harder PAW files for the light elements moved 20 shifts by a mean 0.01 eV (0.7%). Like atoms' core levels in the perfect cells differ by up to 0.04 eV, and mostly by under 0.01, so a shift of under 0.1 eV means little. Searching 61 defects again, with three times the random moves, found a lower state at 7 of their 183 stable charges (4%).", "notes": ["With one k-point, atoms that should be alike beside a deep defect in silicon can differ in their places and shifts, and the most shifted of them is the one given. This host's narrow gap probably gives it the same error."], "lines": [{"line": "Zn 2p", "atom": "Zn1", "which": "the defect's own Zn", "neighbours_in_r²SCAN": "3 Sb at 2.57 Å", "Bader_charge_in_r²SCAN_e": 0.32, "against": "the line of Zn_Ga(-1) in the same crystal", "shift_eV": {"r²SCAN": 1.0, "HSE06": 1.05, "PBEsol": 0.91}, "agreement_between_methods": "The three methods agree on the sign. They span 0.14 eV, or 14% of their mean size.", "parts_in_r²SCAN_eV": {"initial_state": 0.81, "screening": 0.19}, "alignment_and_images_included_in_r²SCAN_eV": 0.37, "reference_sites_in_r²SCAN": [{"neighbours": "4 Sb at 2.62 Å", "Bader_charge_e": 0.3}]}, {"line": "Sb 3d", "atom": "Sb2", "which": "the Sb whose bonds the defect changes most, or one of several such, which is on or near a site of its own, 2.6 Å from the nearest part of the defect", "neighbours_in_r²SCAN": "1 Zn at 2.57 Å and 3 Ga at 2.63 to 2.66 Å", "Bader_charge_in_r²SCAN_e": -0.34, "against": "the line of Sb in the perfect crystal", "shift_eV": {"r²SCAN": 0.14, "PBEsol": 0.15}, "no_value": {"HSE06": "A run crashed, or passed its limit of time or memory."}, "agreement_between_methods": "The two methods agree on the sign. They span 0.01 eV, or 7% of their mean size.", "parts_in_r²SCAN_eV": {"initial_state": 0.11, "screening": 0.03}, "alignment_and_images_included_in_r²SCAN_eV": 0.21, "reference_sites_in_r²SCAN": [{"neighbours": "4 Ga at 2.65 to 2.66 Å", "Bader_charge_e": -0.31}]}, {"line": "Ga 2p", "atom": "Ga7", "which": "the Ga whose bonds the defect changes most, or one of several such, which is on or near a site of its own, 3.2 Å from the nearest part of the defect", "neighbours_in_r²SCAN": "3 Sb at 2.60 to 2.61 Å", "Bader_charge_in_r²SCAN_e": 0.31, "against": "the line of Ga in the perfect crystal", "note": "With the hole the lowest empty level lies only 0.15 eV in r²SCAN and 0.12 eV in PBEsol above the highest filled one, at this k-point, and the far atoms feel only part of the charge that they do of a hole in the perfect crystal (57% in r²SCAN and 65% in PBEsol). So some charge may have fallen towards that hole, or another final state may lie close by, and this shift is less sure.", "shift_eV": {"r²SCAN": 0.68, "HSE06": 0.85, "PBEsol": 0.6}, "agreement_between_methods": "The three methods agree on the sign. They span 0.25 eV, or 35% of their mean size.", "parts_in_r²SCAN_eV": {"initial_state": 0.86, "screening": -0.18}, "alignment_and_images_included_in_r²SCAN_eV": 0.2, "reference_sites_in_r²SCAN": [{"neighbours": "4 Sb at 2.65 Å", "Bader_charge_e": 0.31}]}], "structure_in_r²SCAN": {"shape": "One Zn lies 0.49 Å from a 4-fold site of Ga, with 3 Sb at 2.57 Å. A 4-fold site of Sb is empty, 3.14 Å from the Zn.", "largest_force_eV_per_Å": 0.03, "triplet_above_the_closed_shell_at_this_structure_and_k_point_eV": 0.61, "references": {"Zn_Ga(-1)": "One Zn lies on a 4-fold site of Ga, with 4 Sb at 2.62 Å."}, "primitive_cell_Å": ["3.0663 -3.0663 0.0000", "-3.0662 0.0000 -3.0659", "3.0663 3.0663 0.0000"], "supercell_matrix": [[3, 6, 3], [3, 0, 3], [3, 0, -3]], "nearest_image_Å": 18.4}, "run_times": ["r²SCAN relaxation in VASP, with core levels and a triplet's single point, 2 runs (215 to 216 atoms): 8,690 to 10,497 s each on 16 vCPUs (AMD EPYC, Intel Xeon).", "r²SCAN relaxation of the perfect cell in VASP, with core levels (216 atoms): 5,455 s on 16 vCPUs (Intel Xeon).", "r²SCAN single point in VASP, and its Bader charges in critic2, 3 runs (215 to 216 atoms): 3,300 to 4,642 s each on 16 vCPUs (AMD EPYC, Intel Xeon).", "r²SCAN single points without a core hole and with each, in VASP, from a semilocal warm-up, 5 runs (215 to 216 atoms): 3,869 to 15,133 s each on 16 vCPUs (AMD EPYC, Intel Xeon).", "HSE06 single point without a core hole, in VASP, from a semilocal warm-up, 5 runs (215 to 216 atoms): 12,891 to 17,369 s each on 16 vCPUs (AMD EPYC, Intel Xeon).", "HSE06 single point with a core hole, in VASP, from a semilocal warm-up, 5 runs (215 to 216 atoms): 15,067 to 19,507 s each on 16 vCPUs (AMD EPYC, Intel Xeon).", "PBEsol single points without a core hole and with each, in VASP, from a semilocal warm-up, 5 runs (215 to 216 atoms): 2,411 to 8,024 s each on 16 vCPUs (AMD EPYC, Intel Xeon).", "PBEsol single point without a core hole, in VASP, from a semilocal warm-up (216 atoms): 2,911 s on 16 vCPUs (AMD EPYC).", "HSE06 single point in VASP, with no result as it passed its time limit: 25,204 s on 16 vCPUs (AMD EPYC)."]}